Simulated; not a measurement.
{"formula": "Rb2La2PuO6", "space_group": "C2/m", "property": "effective masses", "method": {"name": "r²SCAN without spin–orbit coupling or phonons, as the bare bands' conductivity masses, averaged over each edge's carriers at 300 K", "program": "The DFT code and BoltzTraP2 26.3.1"}, "notes": ["A carrier's mass is the harmonic mean over directions.", "The distance to the next band is the least at one k-point, among the states within 0.1 eV of the edge.", "A density-of-states mass is that of one band with both spins which would hold as many carriers.", "The moments are held in their order, which a real crystal may have lost at 300 K. Another order, even of nearly the same energy, can halve or double a heavy mass.", "Values are capped at 50 mₑ. A heavier mass is only rough, and the interpolation's noise can make it far too light.", "In reality an actinide's 5f bands are much changed by spin–orbit coupling and by correlation, which are left out, so the figures for any edge that is made of them are only a rough guide.", "Coordinates of k are in the reciprocal axes of the conventional cell.", "The remaining notes are on the crystal's structure and ground state.", "A partly filled 5f shell has several states in r²SCAN, and a calculation can end in one that is up to 0.1 eV per atom above the lowest, with another gap and another ranking of the magnetic orders.", "r²SCAN puts the filled 5f levels of plutonium too high and the empty ones too low, so the real gap may be much wider than r²SCAN's, as it was by 1.5 to 2 eV in our tests of three dioxides.", "With spin–orbit coupling a gap in r²SCAN is usually too narrow, so it needn't be nearer the real one than the gap without.", "r²SCAN can choose the wrong magnetic order, or give one to a crystal that really has none."], "caution": "Some of these results are doubtful; see the notes after them.", "values": {"electron_mass_mₑ": 4.9, "electron_masses_by_direction_mₑ": {"along a": 2.7, "along b": 4.6, "normal to the ab plane": "over 50"}, "electron_density_of_states_mass_mₑ": 3.5, "effective_density_of_conduction_states_at_300_K_per_cm3": 1.6e+20, "conduction_bottom_at": "zone-boundary point k = (0, 1, 0)", "distance_to_the_next_conduction_band_of_its_spin_eV": 0.08, "distance_to_the_conduction_bottom_of_the_other_spin_eV": 0.93, "hole_mass_mₑ": 40, "hole_masses_by_direction_mₑ": {"at 9° from [10−1]": 28, "along b": 48, "at 14° from [101]": "over 50"}, "hole_density_of_states_mass_mₑ": 17, "effective_density_of_valence_states_at_300_K_per_cm3": 1.7e+21, "valence_top_at": "zone-boundary point k = (0, 1, 0)", "distance_to_the_next_valence_band_of_its_spin_eV": 0.0, "distance_to_the_valence_top_of_the_other_spin_eV": 1.69}, "structure": {"cell": {"a": 6.363, "b": 10.934, "c": 6.907, "beta": 107.05}, "sites": [["Rb", "4g", 0, 0.1664, 0], ["La", "4h", 0, 0.3339, 0.5], ["Pu", "2c", 0, 0, 0.5], ["O", "4i", 0.2444, 0, 0.3317], ["O", "8j", 0.2061, 0.1619, 0.6666]], "relaxed_in": "r²SCAN", "starting_structure": "a calculated one from the Alexandria database"}, "ground_state": {"method": "r²SCAN", "program": "dft", "energy_above_hull_meV_per_atom": 47, "magnetic_order": "ferromagnetic", "kind_of_order_is_decided_in_this_method": false}, "notes_on_the_results": {"notes": ["Electrons, whose edge lies at the zone-boundary point k = (0, 1, 0): 2.70 mₑ along a, 4.56 along b and 51 normal to the ab plane, with a harmonic mean of 4.93. Their density-of-states mass, that of one band with both spins which would hold as many carriers as all their valleys do, is 3.47 mₑ. At the edge's own wavevector, the next band of its spin lies 0.17 eV higher. Among the states within 0.1 eV of the edge, that vertical distance falls to about 0.08 eV. The other spin's edge lies about 0.93 eV higher.", "Holes, whose edge lies at the zone-boundary point k = (0, 1, 0): 27.6 mₑ at 9° from [10−1], 47.9 along b and 57 at 14° from [101], with a harmonic mean of 40.2. Their density-of-states mass, that of one band with both spins which would hold as many carriers as all their valleys do, is 16.8 mₑ. At the edge's own wavevector, the next band of its spin lies 0.03 eV lower. Among the states within 0.1 eV of the edge, that vertical distance falls to zero. The other spin's edge lies about 1.69 eV lower.", "The gap of these bands, 1.35 eV, is well under HSE06's, 3.25, so their edges may be other states than the real ones, or have other shapes.", "The remaining notes are on the crystal's structure and ground state.", "The ground state's moments on plutonium are the spins alone, without the orbital moments that spin–orbit coupling brings. The real moments on plutonium, and their order, may be quite different, or they may vanish.", "The magnetic order is undecided, since the lowest states are too close to rank with confidence."], "on_the_method": {"known_error": "We have no test on magnets or on bands as narrow as its electrons' and holes', whose masses depend strongly on the functional, and whose real carriers often hop as small polarons."}}, "run_times": {"this_property": ["r²SCAN single point with band energies, 4 runs (11 atoms, 192 k-points, spin-polarised): from 46 s (bands at 77 k-points) to 2.0 min (bands at 320 k-points) on 16 vCPUs (Intel Xeon), summing to 5.5 min.", "BoltzTraP2, band interpolation and Boltzmann transport (11 atoms, 6 bands, 199 irreducible k-points): 6 s on 4 vCPUs (AMD EPYC).", "Together these used 89 vCPU-minutes."]}}